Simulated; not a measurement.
{"formula": "ZnAlAsS", "space_group": "R3m", "property": "point defect", "of": {"defect": "S vacancy"}, "method": {"name": "r²SCAN supercell at one k-point, searched from several starting structures in PBEsol, corrected for its size, and set against HSE06's band edges", "program": "VASP 6.6.1, with our DFT code for the band edges and the permittivity, and pydefect 0.10.1 for the correction", "known_error": "Seven anion vacancies' levels were 0.6 eV from measured ones on average; formation energies were 0.5 eV off for Schottky and Frenkel pairs, nearly all in halides, and a like calculation of neutral oxygen vacancies was 0.8 eV off."}, "notes": ["Charges from +2 to −4 were calculated, in a supercell of 48 atoms whose images lie 10.4 Å apart. There, at one mean-value k-point, away from Γ, VASP relaxed 19 defect structures with PBEsol, and then, with r²SCAN, the best at each charge that the defect held. A relaxation stops, often at its first step in the second functional, once it is predicted to gain under 4 meV more in the first or 8 meV in the second, and that gain is counted. One that runs out of steps may have up to 50 meV left. The size correction (after Kumagai and Oba) uses a static permittivity of 9.5 to 9.9 by axis.", "The remaining notes are on the crystal's structure and ground state.", "The gap in r²SCAN is typically 20 to 30% too narrow, by our tests."], "caution": "Some of these results are doubtful; see the notes after them.", "values": {"host_band_gap_eV": 2.27, "stable_charges": [2, 0, -2], "further_charges_may_be_stable": true, "transition_levels": [{"charges": "+2/0", "above_valence_band_eV": 0.77, "below_conduction_band_eV": 1.5}, {"charges": "0/-2", "above_valence_band_eV": 1.83, "below_conduction_band_eV": 0.44}], "formation_energy_with_fermi_level_at_valence_band_top_eV": {"+2": 0.64, "+1": 1.58, "0": 2.17, "-1": 4.06, "-2": 5.83, "-3": 8.7}, "formation_energy_with_fermi_level_in_mid_gap_eV": 2.17, "growth_for_these_energies": {"favours_the_defect": "most", "chemical_potentials_from_elements_at_0_K_eV": {"S": -1.96}, "in_equilibrium_with": ["elemental Zn", "solid ZnS from the Materials Project"]}, "opposite_growth": {"chemical_potentials_from_elements_at_0_K_eV": {"S": -1.33}, "in_equilibrium_with": ["solid AlAs from the Materials Project", "solid ZnS from the Materials Project", "solid ZnAs₂ from the Materials Project", "solid ZnAl₂S₄ from the Materials Project"], "adds_to_formation_energy_eV": 0.63}, "capture_of_a_carrier": {"charge_before": 2, "captures": "electron", "zero_phonon_line_eV": 1.33, "relaxation_energy_eV": 0.68, "mean_phonon_energy_meV": 17, "huang_rhys_factor": 40.9, "classical_barrier_to_nonradiative_capture_eV": 0.15, "emission_peak_if_radiative_eV": 0.65, "emission_width_at_300_K_eV": 0.45}}, "structure": {"cell": {"a": 3.932, "c": 19.068}, "sites": [["Zn", "3a", 0, 0, 0], ["Al", "3a", 0, 0, 0.4972], ["As", "3a", 0, 0, 0.8733], ["S", "3a", 0, 0, 0.3762]], "relaxed_in": "r²SCAN", "starting_structure": "a calculated one from the Alexandria database"}, "ground_state": {"method": "r²SCAN", "program": "our DFT code", "energy_above_hull_meV_per_atom": 3, "magnetic_order": "none"}, "notes_on_the_results": {"notes": ["Aligned by the mean electrostatic potential, HSE06's valence-band top lies 0.27 eV below r²SCAN's, and its conduction-band bottom 0.19 eV above r²SCAN's, whose gap is 1.81 eV with the supercell's settings. Unless it is said below, a deep level stays put while those edges move, so its depth changes by that edge's shift.", "The level (+2/0) takes more than one electron at once (negative U), and there the charge +1 lies 0.17 eV higher. The level (0/−2) takes more than one electron at once, but there the charge −1 lies 0.06 eV higher, so near that a negative U isn't shown.", "At a charge of +2, its nearest Al (at first 2.31 Å away) moves about 0.5 Å outwards, and its 3 nearest Zn (at first 2.41 Å away) move about 0.6 Å outwards. At a charge of 0, its nearest Al (at first 2.31 Å away) moves about 0.4 Å inwards, and its 3 nearest Zn (at first 2.41 Å away) move by up to 0.5 Å outwards and 0.6 Å inwards. At a charge of −2, one Zn atom nearby moves 1.0 Å, and then has 1 Zn at 2.45 Å, 1 S at 2.46 Å and 1 As at 2.52 Å, while 2 other Zn atoms move 0.5 to 0.6 Å.", "These energies put the crystal 3 meV per atom above its competing phases of other formulas, which is within the functional's error, so it is taken as level with them, which narrows the chemical potentials' range or fixes them.", "At a charge of +2 the defect can capture an electron from the conduction-band bottom, which frees 1.33 eV. The atoms then move, by 4.4 amu^½ Å in mass-weighted distance, and give 0.68 eV to phonons, so the emission peaks at 0.65 eV. Of that relaxation, 0.07 eV is the correction for the cell's size, mostly for the ions' polarisation beyond it. The motion and its forces are only those within the cell. By the forces that set off that motion, the phonons' mean energy is 17 meV, and so the Huang–Rhys factor is 41. That makes the band 0.25 eV wide at half its height in the cold, and 0.45 eV at 300 K. The two states' parabolas cross 0.15 eV up, which is the classical barrier to capture without light. Any error in HSE06's gap passes into these energies. This capture is at the level (+2/+1), 0.94 eV above the valence-band top and 1.33 eV below the conduction-band bottom. That isn't among the levels above, since the state at a charge of +1 misses being stable by 0.17 eV where it comes nearest. In that state, with one unpaired electron and 35% of the atoms' spin on one Al, its nearest Al (at first 2.31 Å away) moves about 0.1 Å inwards, and its 3 nearest Zn (at first 2.41 Å away) move about 0.45 Å outwards. Stiff modes rule the phonons' mean energy, so the Huang–Rhys factor is a lower bound. In our tests in GaN, this method's emission peaks were 0.15 to 0.9 eV too low.", "With the Fermi level at the valence-band top, the formation energy is 11.73 eV at a charge of −4. By these runs that charge is never stable, and in a larger cell the defect may not keep it.", "The size correction reaches 2.1 eV, so the energy at a charge of −3 is less sure. Only the nearest neighbours are listed, so longer bonds may be left out."]}, "run_times": {"this_property": ["Our DFT code, r²SCAN single point (4 atoms, 108 k-points): 5 s on 4 vCPUs (AMD EPYC).", "Our DFT code, HSE06 single point (4 atoms, 108 k-points): 8 s on 16 vCPUs (AMD EPYC).", "Our DFT code, r²SCAN single point with band energies (4 atoms, 256 k-points, bands at 4 k-points): 6 s on 4 vCPUs (AMD EPYC).", "Our DFT code, r²SCAN DFPT Γ-point phonons, permittivity and Born charges with their ground state (4 atoms, 196 k-points, further k-points of its own for the field's response): 27 s on 4 vCPUs (AMD EPYC).", "pydefect, finite-size charge corrections, 24 runs: 2 to 3 s each on 4 vCPUs, summing to 65 s.", "Its runs, timed or not, include those on the perfect crystal, and any on an element, but not those behind its hull of competing phases."]}}